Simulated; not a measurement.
{"formula": "CrSb3(PO4)6", "space_group": "R3", "property": "effective masses", "method": {"name": "r²SCAN+U without spin–orbit coupling or phonons, as the bare bands' conductivity masses, averaged over each edge's carriers at 300 K", "program": "The DFT code and BoltzTraP2 26.3.1"}, "notes": ["A carrier's mass is the harmonic mean over directions.", "The distance to the next band is the least at one k-point, among the states within 0.1 eV of the edge.", "A density-of-states mass is that of one band with both spins which would hold as many carriers.", "The moments are held in their order, which a real crystal may have lost at 300 K. Another order, even of nearly the same energy, can halve or double a heavy mass.", "Values are capped at 50 mₑ. A heavier mass is only rough, and the interpolation's noise can make it far too light.", "These masses can depend strongly on the U, and with the same U two codes differed by a quarter in one of our tests. Real carriers in such a crystal may hop as small polarons, which are left out.", "Coordinates of k are in the reciprocal axes of the conventional cell.", "The remaining notes are on the crystal's structure and ground state.", "In our tests on oxides, the gap in r²SCAN with a U missed measured ones by 0.5 eV on average, and was about as often too wide as too narrow.", "r²SCAN+U can choose the wrong magnetic order, or give one to a crystal that really has none."], "caution": "Some of these results are doubtful; see the notes after them.", "structure": {"cell": {"a": 8.295, "c": 22.231}, "sites": [["Cr", "3a", 0, 0, -0.0003], ["Sb", "3a", 0, 0, 0.2088], ["Sb", "3a", 0, 0, 0.4943], ["Sb", "3a", 0, 0, 0.7029], ["P", "9b", 0.0016, 0.7127, 0.6028], ["P", "9b", 0.0033, 0.2853, 0.0994], ["O", "9b", -0.0011, 0.8029, 0.5422], ["O", "9b", 0.0322, 0.2019, 0.4416], ["O", "9b", 0.0819, 0.22, 0.7537], ["O", "9b", 0.0819, 0.2197, 0.0511], ["O", "9b", 0.1434, 0.4611, 0.8275], ["O", "9b", 0.1638, 0.6938, 0.9297], ["O", "9b", 0.1938, 0.7527, 0.6166], ["O", "9b", 0.1978, 0.7527, 0.3187]], "relaxed_in": "r²SCAN+U (U = 1 eV on Cr)", "starting_structure": "a calculated one from the Alexandria database"}, "values": {"electron_mass_mₑ": 0.77, "electron_masses_by_direction_mₑ": {"in the ab plane": 0.78, "along c": 0.74}, "electron_density_of_states_mass_mₑ": 0.7, "effective_density_of_conduction_states_at_300_K_per_cm3": 1.5e+19, "conduction_bottom_at": "Γ", "distance_to_the_next_conduction_band_of_its_spin_eV": 0.77, "distance_to_the_conduction_bottom_of_the_other_spin_eV": 0.0, "hole_mass_mₑ": "over 50", "hole_masses_by_direction_mₑ": {"in the ab plane": 37, "along c": "over 50"}, "hole_density_of_states_mass_mₑ": 15, "effective_density_of_valence_states_at_300_K_per_cm3": 1.4e+21, "valence_top_at": "near k = (0.73, −0.36, 0.02)", "distance_to_the_next_valence_band_of_its_spin_eV": 0.06, "distance_to_the_valence_top_of_the_other_spin_eV": 1.04}, "ground_state": {"method": "r²SCAN+U", "program": "dft", "energy_above_hull_meV_per_atom": 0, "magnetic_order": "ferromagnetic", "kind_of_order_is_decided_in_this_method": false}, "notes_on_the_results": {"notes": ["Holes, whose edge lies at a point near k = (0.73, −0.36, 0.02): 36.7 mₑ in the ab plane and 5500 along c, with a harmonic mean of 55. Their density-of-states mass, that of one band with both spins which would hold as many carriers as all their valleys do, is 14.7 mₑ. At the edge's own wavevector, the next band of its spin lies 0.14 eV lower. Among the states within 0.1 eV of the edge, that vertical distance falls to about 0.06 eV. The other spin's edge lies about 1.04 eV lower.", "The remaining notes are on the crystal's structure and ground state.", "The magnetic order is undecided, since the lowest states are too close to rank with confidence. The spins lie 8.3 Å or more apart and hardly couple, so they would be paramagnetic at all but the lowest temperatures."], "on_the_method": {"known_error": "We have no test on magnets or on bands as narrow as its holes', whose masses depend strongly on the functional and the U, and whose real carriers often hop as small polarons."}}, "run_times": {"this_property": ["r²SCAN+U single point with band energies, 6 runs (34 atoms, 128 k-points, spin-polarised): from 33 s (bands at 1 k-point) to 4.8 min (bands at 320 k-points) on 16 vCPUs (AMD EPYC), summing to 12 min.", "BoltzTraP2, band interpolation and Boltzmann transport (34 atoms, 5 bands, 151 irreducible k-points): 4 s on 4 vCPUs (AMD EPYC).", "Together these used 3.3 vCPU-hours."]}}